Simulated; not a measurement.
{"formula": "Na2TiOS2", "space_group": "P2_1/c", "property": "infrared spectrum", "method": {"name": "r²SCAN, from the harmonic vibrations at Γ and the Born charges", "program": "dft", "known_error": "In our tests of r²SCAN on 200 measured infrared and Raman lines of 41 crystals, half of the frequencies were within 1.6% and nine in ten within 7%, soft ones worst, but no intensity was compared with a measurement."}, "notes": ["By symmetry, the optical modes are 18Ag + 18Bg, seen in Raman spectra alone; and 17Au + 16Bu, seen in infrared spectra alone.", "Only a few kinds of bond are examined in naming a mode's motion, so it may also stretch others.", "The lines are at their harmonic, transverse frequencies. Stability away from Γ wasn't calculated. Intensities are areas, averaged over directions and for a mole of the formula as it's written. A relative one has the largest as 100, and is null where symmetry forbids the line. Brackets give the direction of the field that is absorbed. Only the main shares of the kinetic energy are given.", "The remaining notes are on the crystal's structure and ground state.", "The gap in r²SCAN is typically 20 to 30% too narrow, by our tests."], "values": {"infrared_active_lines": 33, "strongest_line_cm-1": 617, "its_intensity_km_per_mol": 1367, "total_intensity_km_per_mol": 3465, "highest_polar_longitudinal_frequency_cm-1": 811, "lines": [{"frequency_cm-1": 54, "symmetry": "Ag", "relative_intensity": null, "raman_active": true, "kinetic_energy": "Ti 40%, S 26%, O 22%"}, {"frequency_cm-1": 61, "symmetry": "Ag", "relative_intensity": null, "raman_active": true, "kinetic_energy": "Ti 35%, S 31%, Na 18%"}, {"frequency_cm-1": 62, "symmetry": "Au (∥ b)", "relative_intensity": 0, "raman_active": false, "kinetic_energy": "S 45%, Na 41%"}, {"frequency_cm-1": 83, "symmetry": "Au (∥ b)", "relative_intensity": 0, "raman_active": false, "kinetic_energy": "S 48%, Na 47%"}, {"frequency_cm-1": 84, "symmetry": "Bg", "relative_intensity": null, "raman_active": true, "kinetic_energy": "Na 38%, S 36%, Ti 21%"}, {"frequency_cm-1": 85, "symmetry": "Ag", "relative_intensity": null, "raman_active": true, "kinetic_energy": "Na 43%, S 41%"}, {"frequency_cm-1": 90, "symmetry": "Bg", "relative_intensity": null, "raman_active": true, "kinetic_energy": "S 48%, Na 33%"}, {"frequency_cm-1": 90, "symmetry": "Bu (⊥ b)", "relative_intensity": 0, "raman_active": false, "kinetic_energy": "S 44%, O 24%, Na 22%"}, {"frequency_cm-1": 98, "symmetry": "Bg", "relative_intensity": null, "raman_active": true, "kinetic_energy": "Na 39%, S 36%, Ti 19%"}, {"frequency_cm-1": 104, "symmetry": "Ag", "relative_intensity": null, "raman_active": true, "kinetic_energy": "Na 54%, S 43%"}, {"frequency_cm-1": 105, "symmetry": "Au (∥ b)", "relative_intensity": 0, "raman_active": false, "kinetic_energy": "S 46%, Na 40%"}, {"frequency_cm-1": 111, "symmetry": "Bu (⊥ b)", "relative_intensity": 0, "raman_active": false, "kinetic_energy": "S 42%, Na 35%, Ti 15%"}, {"frequency_cm-1": 116, "symmetry": "Bg", "relative_intensity": null, "raman_active": true, "kinetic_energy": "Na 55%, S 41%"}, {"frequency_cm-1": 118, "symmetry": "Ag", "relative_intensity": null, "raman_active": true, "kinetic_energy": "Na 52%, S 25%"}, {"frequency_cm-1": 119, "symmetry": "Bu (⊥ b)", "relative_intensity": 1, "raman_active": false, "kinetic_energy": "Na 81%"}, {"frequency_cm-1": 122, "symmetry": "Au (∥ b)", "relative_intensity": 3, "raman_active": false, "kinetic_energy": "Na 80%"}, {"frequency_cm-1": 123, "symmetry": "Bu (⊥ b)", "relative_intensity": 2, "raman_active": false, "kinetic_energy": "Na 56%, S 32%"}, {"frequency_cm-1": 126, "symmetry": "Ag", "relative_intensity": null, "raman_active": true, "kinetic_energy": "Na 65%, S 33%"}, {"frequency_cm-1": 133, "symmetry": "Bg", "relative_intensity": null, "raman_active": true, "kinetic_energy": "Na 78%, S 18%"}, {"frequency_cm-1": 135, "symmetry": "Bg", "relative_intensity": null, "raman_active": true, "kinetic_energy": "Na 48%, S 38%"}, {"frequency_cm-1": 140, "symmetry": "Ag", "relative_intensity": null, "raman_active": true, "kinetic_energy": "Na 92%"}, {"frequency_cm-1": 140, "symmetry": "Bu (⊥ b)", "relative_intensity": 0, "raman_active": false, "kinetic_energy": "Na 70%, S 25%"}, {"frequency_cm-1": 142, "symmetry": "Au (∥ b)", "relative_intensity": 0, "raman_active": false, "kinetic_energy": "Na 74%, S 25%"}, {"frequency_cm-1": 147, "symmetry": "Au (∥ b)", "relative_intensity": 0, "raman_active": false, "kinetic_energy": "Na 61%, S 20%"}, {"frequency_cm-1": 147, "symmetry": "Bg", "relative_intensity": null, "raman_active": true, "kinetic_energy": "Na 72%, S 17%"}, {"frequency_cm-1": 152, "symmetry": "Bu (⊥ b)", "relative_intensity": 2, "raman_active": false, "kinetic_energy": "Na 63%, S 16%"}, {"frequency_cm-1": 160, "symmetry": "Ag", "relative_intensity": null, "raman_active": true, "kinetic_energy": "Na 62%, S 26%"}, {"frequency_cm-1": 162, "symmetry": "Bg", "relative_intensity": null, "raman_active": true, "kinetic_energy": "Na 61%, S 19%, Ti 17%"}, {"frequency_cm-1": 170, "symmetry": "Au (∥ b)", "relative_intensity": 0, "raman_active": false, "kinetic_energy": "S 42%, Na 31%, Ti 24%"}, {"frequency_cm-1": 176, "symmetry": "Bu (⊥ b)", "relative_intensity": 6, "raman_active": false, "kinetic_energy": "Na 59%, S 40%"}, {"frequency_cm-1": 177, "symmetry": "Au (∥ b)", "relative_intensity": 5, "raman_active": false, "kinetic_energy": "Na 68%, S 21%"}, {"frequency_cm-1": 179, "symmetry": "Bg", "relative_intensity": null, "raman_active": true, "kinetic_energy": "Na 51%, S 32%"}, {"frequency_cm-1": 181, "symmetry": "Ag", "relative_intensity": null, "raman_active": true, "kinetic_energy": "S 46%, Na 45%"}, {"frequency_cm-1": 187, "symmetry": "Ag", "relative_intensity": null, "raman_active": true, "kinetic_energy": "Na 62%, S 29%"}, {"frequency_cm-1": 194, "symmetry": "Bu (⊥ b)", "relative_intensity": 8, "raman_active": false, "kinetic_energy": "Na 58%, S 34%"}, {"frequency_cm-1": 195, "symmetry": "Au (∥ b)", "relative_intensity": 3, "raman_active": false, "kinetic_energy": "S 52%, Na 41%"}, {"frequency_cm-1": 198, "symmetry": "Bg", "relative_intensity": null, "raman_active": true, "kinetic_energy": "S 47%, Na 46%"}, {"frequency_cm-1": 199, "symmetry": "Au (∥ b)", "relative_intensity": 1, "raman_active": false, "kinetic_energy": "S 60%, Na 30%"}, {"frequency_cm-1": 202, "symmetry": "Ag", "relative_intensity": null, "raman_active": true, "kinetic_energy": "S 62%, Na 35%"}, {"frequency_cm-1": 205, "symmetry": "Bg", "relative_intensity": null, "raman_active": true, "kinetic_energy": "S 67%, Na 28%"}, {"frequency_cm-1": 205, "symmetry": "Au (∥ b)", "relative_intensity": 0, "raman_active": false, "kinetic_energy": "Na 54%, S 41%"}, {"frequency_cm-1": 207, "symmetry": "Bu (⊥ b)", "relative_intensity": 2, "raman_active": false, "kinetic_energy": "S 57%, Na 41%"}, {"frequency_cm-1": 208, "symmetry": "Ag", "relative_intensity": null, "raman_active": true, "kinetic_energy": "Na 52%, S 46%"}, {"frequency_cm-1": 210, "symmetry": "Bg", "relative_intensity": null, "raman_active": true, "kinetic_energy": "S 55%, Na 43%"}, {"frequency_cm-1": 210, "symmetry": "Bu (⊥ b)", "relative_intensity": 0, "raman_active": false, "kinetic_energy": "Na 52%, S 38%"}, {"frequency_cm-1": 242, "symmetry": "Bu (⊥ b)", "relative_intensity": 3, "raman_active": false, "kinetic_energy": "S 45%, Ti 41%"}, {"frequency_cm-1": 247, "symmetry": "Ag", "relative_intensity": null, "raman_active": true, "kinetic_energy": "S 48%, Ti 38%"}, {"frequency_cm-1": 255, "symmetry": "Bg", "relative_intensity": null, "raman_active": true, "kinetic_energy": "O 72%, S 21%"}, {"frequency_cm-1": 257, "symmetry": "Au (∥ b)", "relative_intensity": 0, "raman_active": false, "kinetic_energy": "O 71%, S 23%"}, {"frequency_cm-1": 269, "symmetry": "Bu (⊥ b)", "relative_intensity": 0, "raman_active": false, "kinetic_energy": "O 62%, S 25%"}, {"frequency_cm-1": 269, "symmetry": "Ag", "relative_intensity": null, "raman_active": true, "kinetic_energy": "O 63%, S 26%"}, {"frequency_cm-1": 282, "symmetry": "Au (∥ b)", "relative_intensity": 0, "raman_active": false, "kinetic_energy": "O 47%, Ti 35%, S 17%"}, {"frequency_cm-1": 283, "symmetry": "Bg", "relative_intensity": null, "raman_active": true, "kinetic_energy": "O 47%, Ti 34%, S 17%"}, {"frequency_cm-1": 409, "symmetry": "Bu (⊥ b)", "relative_intensity": 1, "raman_active": false, "kinetic_energy": "S 53%, O 44%"}, {"frequency_cm-1": 409, "symmetry": "Ag", "relative_intensity": null, "raman_active": true, "kinetic_energy": "S 53%, O 45%"}, {"frequency_cm-1": 423, "symmetry": "Au (∥ b)", "relative_intensity": 15, "raman_active": false, "kinetic_energy": "S 60%, Ti 39%"}, {"frequency_cm-1": 442, "symmetry": "Bg", "relative_intensity": null, "raman_active": true, "kinetic_energy": "S 59%, Ti 39%"}, {"frequency_cm-1": 459, "symmetry": "Au (∥ b)", "relative_intensity": 6, "raman_active": false, "kinetic_energy": "Ti 54%, S 45%"}, {"frequency_cm-1": 462, "symmetry": "Bg", "relative_intensity": null, "raman_active": true, "kinetic_energy": "Ti 50%, S 48%"}, {"frequency_cm-1": 466, "symmetry": "Ag", "relative_intensity": null, "raman_active": true, "kinetic_energy": "Ti 55%, S 40%"}, {"frequency_cm-1": 472, "symmetry": "Bu (⊥ b)", "relative_intensity": 34, "raman_active": false, "kinetic_energy": "Ti 53%, S 37%"}, {"frequency_cm-1": 510, "symmetry": "Ag", "relative_intensity": null, "raman_active": true, "kinetic_energy": "Ti 54%, O 25%, S 21%"}, {"frequency_cm-1": 512, "symmetry": "Bu (⊥ b)", "relative_intensity": 3, "raman_active": false, "kinetic_energy": "Ti 54%, S 24%, O 22%"}, {"frequency_cm-1": 558, "symmetry": "Au (∥ b)", "relative_intensity": 2, "raman_active": false, "kinetic_energy": "Ti 56%, O 43%", "motion": "stretches Ti–O"}, {"frequency_cm-1": 561, "symmetry": "Bg", "relative_intensity": null, "raman_active": true, "kinetic_energy": "Ti 54%, O 44%", "motion": "stretches Ti–O"}, {"frequency_cm-1": 617, "symmetry": "Ag", "relative_intensity": null, "raman_active": true, "kinetic_energy": "O 79%, Ti 21%", "motion": "stretches Ti–O"}, {"frequency_cm-1": 617, "symmetry": "Bu (⊥ b)", "relative_intensity": 100, "raman_active": false, "kinetic_energy": "O 79%, Ti 21%", "motion": "stretches Ti–O"}, {"frequency_cm-1": 757, "symmetry": "Au (∥ b)", "relative_intensity": 53, "raman_active": false, "kinetic_energy": "O 90%", "motion": "stretches Ti–O"}, {"frequency_cm-1": 811, "symmetry": "Bg", "relative_intensity": null, "raman_active": true, "kinetic_energy": "O 87%", "motion": "stretches Ti–O"}]}, "structure": {"cell": {"a": 6.862, "b": 13.588, "c": 5.739, "beta": 113.26}, "sites": [["Na", "4e", 0.1041, 0.1384, 0.0448], ["Na", "4e", 0.2866, 0.5573, 0.1483], ["Ti", "4e", 0.4776, 0.1835, 0.6592], ["O", "4e", 0.4819, 0.7074, 0.1366], ["S", "4e", 0.1372, 0.1434, 0.5574], ["S", "4e", 0.3088, 0.5583, 0.6486]], "relaxed_in": "r²SCAN", "starting_structure": "a calculated one from the Materials Project"}, "ground_state": {"method": "r²SCAN", "program": "dft", "energy_above_hull_meV_per_atom": 0, "magnetic_order": "none"}, "notes_on_the_results": {"notes": ["The Born charges, as means over directions and each element's atoms, are 1.13 for Na, 3.42 for Ti, −2.35 for O and −1.67 for S. A line's dipole needn't follow from the mean Born charges, since their principal values run from −5.21 to −0.66 for O and from −2.90 to −1.06 for S."]}, "run_times": {"this_property": ["r²SCAN DFPT Γ-point phonons, permittivity and Born charges with their ground state (24 atoms, 40 k-points, further k-points of its own for the field's response): 2.3 min on 16 vCPUs (Intel Xeon)."]}}